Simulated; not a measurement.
{"formula": "Y2NiPtAl4", "space_group": "Amm2", "property": "electric field gradients and quadrupole couplings", "method": {"name": "r²SCAN", "program": "our DFT code", "known_error": "These runs use's own PAW data, which differ from the ground state's."}, "notes": ["The gradients are for atoms at rest. Vzz is the tensor's principal value of largest size. A coupling is the size of eQVzz/h, for the isotope's tabulated quadrupole moment Q (Stone, IAEA, INDC(NDS)-0833, 2021). A site's number counts its element's sites in the structure's order.", "Spin–orbit coupling is left out, which can move the gradients at and beside Pt. In our tests it moved some heavy elements' by next to nothing, and Bi's in Bi₂Se₃ by over half.", "We haven't compared a gradient at Pt with measurement, so the known error doesn't cover it."], "caution": "Some of these results are doubtful; see the notes after them.", "values": {"sites": {"Y1": {"Vzz_1e21_V_per_m2": -7.29, "asymmetry": 0.93}, "Y2": {"Vzz_1e21_V_per_m2": -9.58, "asymmetry": 0.59}, "Ni": {"Vzz_1e21_V_per_m2": 2.79, "asymmetry": 0.18, "isotope": "61Ni", "quadrupole_coupling_size_MHz": 10.9, "highest_NQR_line_MHz": 5.5}, "Pt": {"Vzz_1e21_V_per_m2": 12.3, "asymmetry": 0.14, "Vzz_axis": "along a"}, "Al1": {"Vzz_1e21_V_per_m2": 2.32, "asymmetry": 0.21, "isotope": "27Al", "quadrupole_coupling_size_MHz": 8.24, "highest_NQR_line_MHz": 2.45}, "Al2": {"Vzz_1e21_V_per_m2": 2.36, "asymmetry": 0.08, "isotope": "27Al", "quadrupole_coupling_size_MHz": 8.38, "highest_NQR_line_MHz": 2.51}}}, "structure": {"cell": {"a": 6.916, "b": 4.13, "c": 10.34}, "sites": [["Y", "2a", 0, 0, 0], ["Y", "2b", 0.5, 0, 0.1262], ["Ni", "2a", 0, 0, 0.2744], ["Pt", "2b", 0.5, 0, 0.8471], ["Al", "4c", 0.1883, 0, 0.7167], ["Al", "4c", 0.2961, 0, 0.4036]], "relaxed_in": "r²SCAN", "starting_structure": "a calculated one from the Open Quantum Materials Database"}, "ground_state": {"method": "r²SCAN", "program": "our DFT code", "energy_above_hull_meV_per_atom": 10, "magnetic_order": "none"}, "notes_on_the_results": {"notes": ["By Löwdin's projections in our DFT code, Pt's d orbitals hold 8.98 electrons, and dxy + dx²−y² − (dxz + dyz)/2 − dz² is +0.04, with z along the axis of Vzz. These counts move charge from anions to cations, so they compare only between sites with like neighbours, and to about 0.03 electron. A positive imbalance makes Vzz more positive, but uneven p orbitals, which aren't counted, often outweigh it.", "The gradient at Pt is what is left of large parts that cancel.", "The gradient at Ni is less sure than the known error says. In our repeats of gradients over 0.3 × 10²¹ V/m² that passed our other checks, our DFT code's and VASP's sizes differed by over a quarter at 17 of 48 sites of Ni, against 4% of the sites of most other elements.", "At Y1, Y2, Ni, Al1 and Al2, a coarser mesh of k-points may change the gradient by up to a quarter, or by 0.04 × 10²¹ V/m² where it is small.", "Where the asymmetry is near 1, Vzz's sign and axis say little."]}, "run_times": {"this_property": ["Our DFT code, r²SCAN single point with electric field gradients (8 atoms, 2,700 k-points): 1.8 min on 4 vCPUs (Intel Xeon).", "Our DFT code, r²SCAN single point with electric field gradients on a coarser k-mesh as a check (8 atoms, 1,344 k-points): 34 s on 4 vCPUs (Intel Xeon).", "Our DFT code, r²SCAN single point (8 atoms, 576 k-points): 32 s on 4 vCPUs (AMD EPYC).", "Together these used 12 vCPU-minutes."]}}